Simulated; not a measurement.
{"series": "Sb on C's site in different crystals", "what_changes": "the host, in order of its band gap", "about": "These values are gathered from the members' own records, and the series may have further members that aren't given here. A pair of members is compared in the methods that have both. The methods disagree on it if two put it in opposite orders, each by more than any stated margin, and it's otherwise too close to tell if one is within that margin. Signs are counted likewise. A percentage is null where the mean size is within the margin. Agreement between methods doesn't show that they're right.", "quantities": [{"quantity": "the donor level, at which it stops being positive, in eV below the conduction-band bottom", "methods_and_checks": ["Each member is one guest atom in a supercell at one k-point, corrected for the cell's size, and usually by a larger cell in r²SCAN, which in narrow gaps has four. With VASP its structures were searched for in PBEsol and relaxed in r²SCAN, with rVV10 where that is named. The hybrids HSE06 and DD-RSH-CAM, in our DFT code, start mainly from those and from each other's, and r²SCAN's levels are set against HSE06's band edges, so the three aren't independent. Spin–orbit coupling is left out. Where an element has several sites, members may be on different ones. A value that isn't settled is left out, and the members' own records have further doubts. On 104 measured levels r²SCAN was 14% of the gap off on average, which passed our mark. It missed on 3d metals on a site and in Ge. On 105 measured levels HSE06 was 13% of the gap off on average, which passed our mark. It missed on 3d metals on a site, on interstitials and in Ge. On 98 measured levels DD-RSH-CAM was 16% of the gap off on average, which passed our mark. It missed on 3d metals on a site, on interstitials, in Ge, on single acceptors, on interstitial hydrogen and on 3d metals. The tests of the method as it's run here weren't blind: the calculation, and our rules for which values count, were refined after results on those cases had been seen, though nothing was fitted to them. In earlier blind tests against measurement, all three passed our mark on hydrogen and missed it on single donors, and r²SCAN passed it on 3d metals and missed it on single acceptors. A level in the gap is never negative, so the tally of signs says nothing here."], "members": [{"member": "SiC (F-43m)", "note": "A hydrogen-like model gives it in r²SCAN and HSE06. It isn't settled in DD-RSH-CAM.", "r²SCAN": 0.04, "HSE06": 0.04}, {"member": "SiC (P6_3mc)", "note": "It is probably shallower than is given in r²SCAN. A spread carrier makes it less sure in HSE06. It isn't settled in DD-RSH-CAM.", "r²SCAN": 0.11, "HSE06": 0.19}, {"member": "B4C (Cm)", "note": "It is (+1/−1) in each method.", "r²SCAN": 0.86, "HSE06": 0.91, "DD-RSH-CAM": 1.03}, {"member": "C (Fd-3m)", "note": "It is probably shallower than is given in r²SCAN. A spread carrier makes it less sure in HSE06. It isn't settled in DD-RSH-CAM.", "r²SCAN": 0.24, "HSE06": 0.41}, {"member": "Si2CN4 (Aea2)", "note": "None is counted, though there may be one, in r²SCAN. It isn't settled in HSE06 and DD-RSH-CAM. HSE06 isn't given the part of the larger supercell's change that it has already gained."}], "agreement": {"margin": 0.05, "all methods": {"on_each_member's_sign": {"agree": 3, "disagree": 0, "too_close_to_tell": 1}, "on_each_pair's_order": {"agree": 6, "disagree": 0}}, "HSE06 against r²SCAN": {"on_each_member's_sign": {"agree": 3, "disagree": 0, "too_close_to_tell": 1}, "on_each_pair's_order": {"agree": 6, "disagree": 0}, "mean_difference": 0.075, "mean_absolute_difference_as_percent_of_the_mean_size": 24.0, "mean_absolute_difference_in_changes_between_members_as_percent_of_their_mean_size": 20.8}}}, {"quantity": "the acceptor level, at which it turns negative, in eV above the valence-band top", "methods_and_checks": ["Each member is one guest atom in a supercell at one k-point, corrected for the cell's size, and usually by a larger cell in r²SCAN, which in narrow gaps has four. With VASP its structures were searched for in PBEsol and relaxed in r²SCAN, with rVV10 where that is named. The hybrids HSE06 and DD-RSH-CAM, in our DFT code, start mainly from those and from each other's, and r²SCAN's levels are set against HSE06's band edges, so the three aren't independent. Spin–orbit coupling is left out. Where an element has several sites, members may be on different ones. A value that isn't settled is left out, and the members' own records have further doubts. On 104 measured levels r²SCAN was 14% of the gap off on average, which passed our mark. It missed on 3d metals on a site and in Ge. On 105 measured levels HSE06 was 13% of the gap off on average, which passed our mark. It missed on 3d metals on a site, on interstitials and in Ge. On 98 measured levels DD-RSH-CAM was 16% of the gap off on average, which passed our mark. It missed on 3d metals on a site, on interstitials, in Ge, on single acceptors, on interstitial hydrogen and on 3d metals. The tests of the method as it's run here weren't blind: the calculation, and our rules for which values count, were refined after results on those cases had been seen, though nothing was fitted to them. In earlier blind tests against measurement, all three passed our mark on hydrogen and missed it on single donors, and r²SCAN passed it on 3d metals and missed it on single acceptors. A level in the gap is never negative, so the tally of signs says nothing here."], "members": [{"member": "SiC (F-43m)", "note": "None is counted, though there may be one, in r²SCAN and HSE06. It isn't settled in DD-RSH-CAM."}, {"member": "SiC (P6_3mc)", "note": "None is counted, though there may be one, in r²SCAN and HSE06. It isn't settled in DD-RSH-CAM."}, {"member": "B4C (Cm)", "note": "It is (+1/−1) in each method.", "r²SCAN": 2.94, "HSE06": 2.9, "DD-RSH-CAM": 2.99}, {"member": "C (Fd-3m)", "note": "None is counted, though there may be one, in r²SCAN and HSE06. It isn't settled in DD-RSH-CAM."}, {"member": "Si2CN4 (Aea2)", "note": "It rests on a trapped carrier's orbital in r²SCAN. HSE06 isn't given the part of the larger supercell's change that it has already gained.", "r²SCAN": 2.39, "HSE06": 1.96, "DD-RSH-CAM": 3.06}], "agreement": {"margin": 0.05, "all methods": {"on_each_member's_sign": {"agree": 2, "disagree": 0}, "on_each_pair's_order": {"agree": 0, "disagree": 1}}, "HSE06 against r²SCAN": {"on_each_member's_sign": {"agree": 2, "disagree": 0}, "on_each_pair's_order": {"agree": 1, "disagree": 0}, "mean_difference": -0.235, "mean_absolute_difference_as_percent_of_the_mean_size": 8.8, "mean_absolute_difference_in_changes_between_members_as_percent_of_their_mean_size": 70.9}, "DD-RSH-CAM against r²SCAN": {"on_each_member's_sign": {"agree": 2, "disagree": 0}, "on_each_pair's_order": {"agree": 0, "disagree": 1}, "mean_difference": 0.36, "mean_absolute_difference_as_percent_of_the_mean_size": 13.5, "mean_absolute_difference_in_changes_between_members_as_percent_of_their_mean_size": 112.7}}}, {"quantity": "formation energy from the elements at 0 K, with the Fermi level in mid-gap, in eV", "methods_and_checks": ["The guest comes from its element at 0 K, and any atom that it replaces returns to its own, so no compound limits their chemical potentials. The Fermi level is in the middle of HSE06's gap, and each method has its own lowest charge there. The elements have r²SCAN's structures and magnetic orders in each method, but for weak moments and moves worth under 0.05 eV, and any change that r²SCAN found in a larger supercell is added in each. Unless it's noted otherwise, the r²SCAN and rev-vdW-DF2 values are VASP's, shifted by our DFT code's difference from it on single points in r²SCAN. The HSE06 value comes from the same code and supercells as its levels, with no dispersion forces. The rev-vdW-DF2 value comes from single points in VASP on r²SCAN's structures and spins, at each charge within 0.5 eV of the lowest in r²SCAN. HSE06's and rev-vdW-DF2's formation energies haven't been checked against measurements."], "members": [{"member": "SiC (F-43m)", "r²SCAN": 6.51, "HSE06": 6.25, "rev-vdW-DF2": 6.45}, {"member": "SiC (P6_3mc)", "r²SCAN": 7.05, "HSE06": 6.79, "rev-vdW-DF2": 6.98}, {"member": "B4C (Cm)", "r²SCAN": 6.43, "HSE06": 6.28, "rev-vdW-DF2": 6.45}, {"member": "C (Fd-3m)", "r²SCAN": 14.92, "HSE06": 14.58, "rev-vdW-DF2": 14.98}, {"member": "Si2CN4 (Aea2)", "note": "HSE06 isn't given the part of the larger supercell's change that it has already gained.", "r²SCAN": 3.0, "rev-vdW-DF2": 2.82}], "agreement": {"margin": 0.1, "all methods": {"on_each_member's_sign": {"agree": 5, "disagree": 0}, "on_each_pair's_order": {"agree": 9, "disagree": 0, "too_close_to_tell": 1}}, "rev-vdW-DF2 against r²SCAN": {"on_each_member's_sign": {"agree": 5, "disagree": 0}, "on_each_pair's_order": {"agree": 9, "disagree": 0, "too_close_to_tell": 1}, "mean_difference": -0.046, "mean_absolute_difference_as_percent_of_the_mean_size": 1.0, "mean_absolute_difference_in_changes_between_members_as_percent_of_their_mean_size": 2.3}, "HSE06 against r²SCAN": {"on_each_member's_sign": {"agree": 4, "disagree": 0}, "on_each_pair's_order": {"agree": 5, "disagree": 0, "too_close_to_tell": 1}, "mean_difference": -0.252, "mean_absolute_difference_as_percent_of_the_mean_size": 2.9, "mean_absolute_difference_in_changes_between_members_as_percent_of_their_mean_size": 2.2}}}]}